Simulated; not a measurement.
{"formula": "Rb2NaCrCl6", "space_group": "Fm-3m", "property": "band gap", "method": {"name": "HSE06, without phonons or spin–orbit coupling", "program": "dft", "known_error": "In our tests on 44 magnetic insulators of 3d metals, HSE06 missed the measured gap, mostly an edge of absorption, by 0.7 eV on average, and was usually too wide."}, "notes": ["Whether the gap is direct is judged in the zone of the magnetic cell, which is twice as large as the crystal's primitive cell and folds its bands.", "Excitations within a partly filled d shell can absorb light far below this gap.", "The remaining notes are on the crystal's structure and ground state.", "r²SCAN+U+rVV10 can choose the wrong magnetic order, or give one to a crystal that really has none."], "values": {"band_gap_eV": 3.87, "gap_type": "indirect", "least_direct_gap_eV": 3.9, "sizes_of_the_largest_moments_within_atomic_spheres_μB": {"Cr": 2.75}}, "structure": {"cell": {"a": 10.052}, "sites": [["Rb", "8c", 0.25, 0.25, 0.25], ["Na", "4a", 0, 0, 0], ["Cr", "4b", 0.5, 0.5, 0.5], ["Cl", "24e", 0.266, 0, 0]], "relaxed_in": "r²SCAN+U+rVV10 (U = 1 eV on Cr)", "starting_structure": "a calculated one from the Materials Project"}, "ground_state": {"method": "r²SCAN+U+rVV10", "program": "dft", "energy_above_hull_meV_per_atom": 0, "band_gap_eV": 2.82, "magnetic_order": "antiferromagnetic"}, "notes_on_the_results": {"notes": ["The remaining notes are on the crystal's structure and ground state.", "The spins lie 7.1 Å or more apart and hardly couple, so they would be paramagnetic at all but the lowest temperatures."]}, "run_times": {"this_property": ["HSE06 single point with band energies (20 atoms, 18 k-points, bands at 5 k-points, spin-polarised): 38 s on 16 vCPUs (Intel Xeon)."]}}